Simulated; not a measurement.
{"formula": "La5MnOs3O16", "space_group": "P-1", "property": "relaxed structure and formation energy", "method": {"name": "r²SCAN+U (U = 1.7 eV on Mn)", "program": "dft", "known_error": "On oxides and halides with a U in our tests, it missed measured formation enthalpies by 0.03 eV per atom and volumes by 1% on average. Its competing phases and elements may have used one too. Put on one zero, their energies agreed within 0.13 meV per atom in nine of ten, but about one magnetic run in fifty ended in another state."}, "notes": ["A learned potential took the relaxation's first steps, and DFT finished it. No distortion of lower symmetry was looked for, except any that an order of spins or orbitals brings, so the crystal may be unstable against one.", "The values with spin–orbit coupling rest on a further run, with no atom moved and the spins started along c. All the others leave it out.", "The hull is built from a list of measured and predicted phases of these elements, in the same method. Most of those were relaxed by a learned potential and then loosely by DFT, which in a few left the potential's cell as it was.", "The energies of the metals with a U, and of O₂, F₂ and Cl₂, each have a shift that is fitted to measured formation enthalpies.", "A label such as La1 counts that element's sites, in the structure's order.", "Our list of phases has no other structure of this formula, so none was compared.", "Its gap is called direct or indirect in the zone of the magnetic cell, which is twice as large as the crystal's primitive cell and folds its bands.", "With spin–orbit coupling a gap in r²SCAN+U is usually too narrow, so it needn't be nearer the real one than the gap without.", "The magnetic orders were compared without spin–orbit coupling, which is strong on Os, and can change which is lowest.", "r²SCAN+U can choose the wrong magnetic order, or give one to a crystal that really has none."], "caution": "Some of these results are doubtful; see the notes after them.", "values": {"formation_energy_eV_per_atom": -2.707, "energy_above_hull_meV_per_atom": 0, "band_gap_eV": 0.87, "gap_is_direct": false, "least_direct_gap_eV": 0.92, "density_g_per_cm3": 8.05, "volume_Å3_per_atom": 13.01, "magnetic_order": "antiferromagnetic", "kind_of_order_is_decided_in_this_method": true, "net_moment_μB_per_formula_unit": 0.0, "formation_energy_with_spin_orbit_eV_per_atom": -2.709, "band_gap_with_spin_orbit_eV": 0.77, "dimensions_of_bonding": 3, "is_polar": false, "nearest_neighbours_Å": {"Os–O": 1.94, "Mn–O": 2.12, "La–O": 2.41}, "neighbours": {"La1": "8 O at 2.41 to 2.65 Å [LaO₈ cube; 2 more O at 3.29 Å]", "La2": "12 O at 2.44 to 3.31 Å", "La3": "9 O (7 at 2.41 to 2.66 and 2 at 2.99 to 3.08 Å) [2 more O at 3.23 to 3.24 Å]", "Mn": "6 O (2 at 2.12 and 4 at 2.16 Å) [MnO₆ octahedron, angles 86 to 94°]", "Os1": "6 O (2 at 1.95 and 4 at 1.98 Å) [OsO₆ octahedron]", "Os2": "6 O (3 at 1.94, 2 at 1.99 and 1 at 2.00 Å) and 1 Os at 2.42 Å [OsO₆ octahedron, angles 82 to 105°]", "O1": "1 Os at 1.95 Å and 2 La at 2.44 and 2.46 Å", "O2": "1 Os at 1.98 Å, 1 Mn at 2.16 Å (Os–O–Mn 148°) and 3 La (1 at 2.44, 1 at 2.84 and 1 at 3.08 Å)", "O3, O4 and O6": "1 Os at 1.94 Å and 3 La at 2.41 to 2.66 Å", "O5": "1 Os at 1.98 Å, 1 Mn at 2.16 Å (Os–O–Mn 154°) and 3 La (1 at 2.57, 1 at 2.58 and 1 at 3.15 Å)", "O7": "2 Os at 1.99 Å (75° apart) and 3 La (1 at 2.65 and 2 at 2.99 Å)", "O8": "1 Os at 2.00 Å, 1 Mn at 2.12 Å (Os–O–Mn 150°) and 2 La at 2.45 and 2.47 Å"}, "shortest_distances_of_other_pairs_Å": {"La–Os": 3.4, "La–Mn": 3.5, "La–La": 3.85, "Mn–Os": 3.98}, "lowest_mixture_of_other_formulas": [{"formula": "La3Os2O9", "space_group": "P-1", "share_of_atoms": 0.84, "formation_energy_eV_per_atom": -2.721, "structure_is_by_analogy": true}, {"formula": "LaMn2O5", "space_group": "Pbam", "share_of_atoms": 0.16, "formation_energy_eV_per_atom": -2.631, "structure_is_from": "the Materials Project"}], "energy_above_that_mixture_meV_per_atom": -1}, "structure": {"cell": {"a": 5.665, "b": 5.672, "c": 10.17, "alpha": 93.97, "beta": 93.65, "gamma": 90.82}, "sites": [["La", "1a", 0, 0, 0], ["La", "2i", 0.0312, 0.5043, 0.7078], ["La", "2i", 0.4911, 0.972, 0.296], ["Mn", "1h", 0.5, 0.5, 0.5], ["Os", "1b", 0, 0, 0.5], ["Os", "2i", 0.4476, 0.4462, 0.1074], ["O", "2i", 0.0771, 0.0763, 0.6877], ["O", "2i", 0.1782, 0.2912, 0.4665], ["O", "2i", 0.2137, 0.6897, 0.1309], ["O", "2i", 0.2303, 0.2234, 0.1751], ["O", "2i", 0.2962, 0.8179, 0.4953], ["O", "2i", 0.3014, 0.779, 0.8688], ["O", "2i", 0.3165, 0.3087, 0.9317], ["O", "2i", 0.4607, 0.4604, 0.7032]], "relaxed_in": "r²SCAN+U (U = 1.7 eV on Mn)", "before_relaxation": {"source": "a calculated one from the Materials Project", "space_group": "P-1", "cell": {"a": 5.706, "b": 5.717, "c": 10.255, "alpha": 94.01, "beta": 93.76, "gamma": 90.86}, "sites": [["La", "1a", 0, 0, 0], ["La", "2i", 0.0334, 0.5057, 0.7091], ["La", "2i", 0.4876, 0.9732, 0.2971], ["Mn", "1h", 0.5, 0.5, 0.5], ["Os", "1b", 0, 0, 0.5], ["Os", "2i", 0.4473, 0.4483, 0.1066], ["O", "2i", 0.0831, 0.0792, 0.6869], ["O", "2i", 0.1782, 0.2896, 0.4628], ["O", "2i", 0.206, 0.6885, 0.1307], ["O", "2i", 0.2287, 0.2223, 0.1748], ["O", "2i", 0.2968, 0.8183, 0.4955], ["O", "2i", 0.2995, 0.7794, 0.8659], ["O", "2i", 0.3203, 0.306, 0.933], ["O", "2i", 0.4614, 0.455, 0.7041]]}}, "notes_on_the_results": {"notes": ["Through its 8 O, La1 shares edges with 8 La and 2 Os, and corners with 6 Os. Through its 12 O, La2 shares faces with 4 La, 2 Mn and 4 Os, edges with 3 La, and corners with 7 La and 1 Os. Through its 9 O, La3 shares faces with 3 La and 1 Os, edges with 4 La, 2 Mn and 3 Os, and corners with 3 La and 1 Os. Through its 6 O, Mn shares faces with 4 La, edges with 4 La, and corners with 6 Os. Through its 6 O, Os1 shares faces with 4 La, edges with 4 La, and corners with 4 Mn. Through its 6 O, Os2 shares faces with 3 La, edges with 2 La and 1 Os, and corners with 5 La and 1 Mn.", "The formation energy is relative to double hcp La, Mn's fitted energy, hcp Os and O₂'s fitted energy.", "The relaxed crystal is itself among the listed phases, one from the Materials Project, and the Materials Project or the COD lists a sample in its space group.", "Occupations of the d shells' natural orbitals, out of 1 for each spin, with U = 1.7 eV on Mn: Mn, majority 0.99 × 3, 0.97 × 2 and minority 0.10 × 2, 0.04 × 3.", "Its band edges weren't searched for again with spin–orbit coupling, so its gap with that may be too wide.", "The crystal has moments on Os, which has no U, and in our tests on such compounds the gap in r²SCAN+U was typically a third of HSE06's."]}, "run_times": {"relaxation_and_ground_state": ["The learned potential PET-OMat, first guess at the structure, which DFT may not use (25 atoms): 9 s on 4 vCPUs (Intel Xeon).", "r²SCAN+U single point, 26 runs (spin-polarised): from 15 s (25 atoms, 32 k-points) to 88 s (50 atoms, 64 k-points) on 16 vCPUs (AMD EPYC), summing to 15 min.", "r²SCAN+U search for the lowest filling of the orbitals (25 atoms, 8 k-points, spin-polarised, light settings): 1.7 min on 4 vCPUs (AMD EPYC).", "r²SCAN+U relaxation, 6 runs (spin-polarised): from 45 s (25 atoms, 120 k-points, 2 steps) to 1.9 min (25 atoms, 60 k-points, 7 steps) on 16 vCPUs (AMD EPYC), summing to 8.1 min.", "r²SCAN+U single point with band energies, 3 runs (50 atoms, spin-polarised): from 55 s (24 k-points, bands at 14 k-points) to 3.8 min (64 k-points, bands at 129 k-points) on 16 vCPUs (AMD EPYC), summing to 6.8 min.", "r²SCAN+U+SOC single point with band energies (50 atoms, 24 k-points, bands at 14 k-points): 12 min on 32 vCPUs (AMD EPYC).", "Together these used 14 vCPU-hours."]}}